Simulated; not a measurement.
{"formula": "ScNi5Al4", "space_group": "P4/mmm", "property": "orbital make-up of the electronic states", "method": {"name": "r²SCAN, with Löwdin's projections of the states", "program": "our DFT code", "known_error": "In our tests on 61 crystals, our DFT code and VASP agreed within 0.05 eV on a centre and 1 point on a share nine times in ten, but another choice of orbitals often changes a share by 10 to 60% of itself, and typically moves a centre by 0.1 eV, or by 0.3 for an early metal's d and 0.7 for a metal's p."}, "notes": ["Our DFT code projects the states on free atoms' orbitals, made orthogonal by Löwdin's method, and our own script averages over energy, so counts and shares are approximate.", "A shell's centre is the mean energy of the middle 80% of its filled states, over all its element's atoms, and its marks are the means around their 10% and 90% points. Its count includes its share of the bonds, so a formally empty shell has one too.", "Energies are from the Fermi level, and states are counted down to −12 eV, or −17 for Sc 3d and Al 3p. A shell may have gaps between its marks, so its centre is a mean and needn't be a level. Weight in a distant band can pull a mark far out, and the centre too.", "Densities of states are of both spins, and are converged to about 5%, except beside narrow peaks and in dips. Those at the Fermi level are averaged over about 0.1 eV, so beside a steep edge they take in its tail.", "The rest of the states lies in shells that aren't named, such as most elements' outer s, or in no orbital, as between the atoms. Most metals' empty p shells aren't projected on, so their neighbours' counts and shares take in part of that weight.", "The d shell of Sc is wide enough to take in part of the neighbours' states, so its weight in the filled states and at the Fermi level can be too high."], "values": {"filled_shells": {"Sc 3d": {"electrons_per_atom": 2.0, "centre_eV": -2.12, "lower_mark_eV": -3.9, "upper_mark_eV": -0.4}, "Ni 3d": {"electrons_per_atom": 8.9, "centre_eV": -2.36, "lower_mark_eV": -3.9, "upper_mark_eV": -1.2}, "Al 3p": {"electrons_per_atom": 2.4, "centre_eV": -4.46, "lower_mark_eV": -8.3, "upper_mark_eV": -1.2}}, "states_at_the_fermi_level_per_eV_per_atom": 0.53, "mean_states_per_eV_per_atom_in_ranges_from_the_fermi_level": {"−1.5 to 0 eV": 0.51, "−0.3 to 0 eV": 0.5, "0 to 0.3 eV": 0.49, "0 to 1.5 eV": 0.42}, "shares_at_the_fermi_level_percent": {"Ni 3d": 52, "Al 3p": 19, "Sc 3d": 12, "the rest": 17}, "states_at_the_fermi_level_per_eV_per_atom_of_its_element": {"Sc 3d": 0.63, "Ni 3d": 0.55, "Al 3p": 0.26}}, "structure": {"cell": {"a": 2.894, "c": 14.875}, "sites": [["Sc", "1a", 0, 0, 0], ["Ni", "1d", 0.5, 0.5, 0.5], ["Ni", "2h", 0.5, 0.5, 0.1238], ["Ni", "2h", 0.5, 0.5, 0.3121], ["Al", "2g", 0, 0, 0.2146], ["Al", "2g", 0, 0, 0.4056]], "relaxed_in": "r²SCAN", "starting_structure": "a calculated one from the Alexandria database"}, "ground_state": {"method": "r²SCAN", "program": "our DFT code", "energy_above_hull_meV_per_atom": 32, "magnetic_order": "none"}, "notes_on_the_results": {"notes": ["Within 1.5 eV of the Fermi level the density of states, per eV and atom and averaged over about 0.1 eV, is highest (0.84) at the lower end of that range. Within 1.5 eV of the Fermi level it is lowest (0.28) at the upper end of that range."]}, "run_times": {"this_property": ["Our DFT code, r²SCAN single point with density of states (10 atoms, 432 k-points, 2,645-point k-mesh for the density of states): 15 s on 16 vCPUs (AMD EPYC)."]}}